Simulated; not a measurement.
{"subject": "Segregation of Ti to the coincidence interface of Ru(0001) with Si-terminated 3C-SiC(111)", "series": ["Guests at the coincidence interface of Ru(0001) with Si-terminated 3C-SiC(111), in which the guest changes", "Ti at the interfaces of Ru (hcp), in which the other material or the faces that meet changes"], "method": "Plane-wave PAW r²SCAN, at a cutoff of 450 eV, with no spin–orbit coupling, zero-point energy or entropy. The periodic cell has 156 sites and one guest for every 0.76 nm² of the interface, 9.4 Å from its images. Its size is fixed, and its second interface, whose atoms are held, is 14.8 Å away across the Ru. The learned potential PET-MAD proposed forms at the interface from 19 starts. r²SCAN relaxed 3 of those forms, mostly the likeliest to be lowest. The perfect crystal, in a cell of 96 sites, was searched likewise. The starts had the guest both on sites and in holes, and an atom that it replaces goes to the perfect crystal. A guest beside a vacancy wasn't tried, and a large one may lie lower there. Nor was it tried on the sites of the SiC or inside that, where it may lie lower. Relaxations ran to 0.015 eV/Å, looser than the program's default, on 6 k-points with a Gaussian smearing of 0.25 eV. Each energy is a single point on 31 k-points, at a smearing of 0.15 eV, with a search for lower electronic states, extrapolated to no smearing. In those the program solves a few k-points and interpolates to the rest, which isn't its default, and the search's trials take a coarser mesh. The other cells' meshes are about as dense. The other methods are such single points on r²SCAN's lowest structures, scaled to their own volume of Ru: PBEsol (390 eV, lengths × 0.9954) and RPBE (390 eV, lengths × 1.0116). Neighbours are an element's atoms up to 1.25 times as far as its nearest. A segregation energy is a form's energy less that of the guest's lowest form in the perfect crystal, so a negative one means that the interface binds it. Whether the guest would dissolve or precipitate isn't tested.", "known_errors": "In our tests on 6 cases at interfaces, twice the area moved the lowest segregation energy by 0.04 eV on average (8% of the mean size, and at most 0.11 eV), and the change in the work of separation by 0.07 eV on average (8% of the mean size, and at most 0.18 eV). Harder searches on other potentials found a form over 0.05 eV lower, in the bulk or at the interface, in none of 20 random cases, and on the faces in 4 of 20. None of those tests had a compound wire or SiO2. ", "lab_check": "Too few measurements could be compared to pass or fail our segregation energies at interfaces. Against the only one, a loosely measured enthalpy at Al's interface with Al₂O₃, r²SCAN bound the guest too weakly, by 57% of the measured size.", "clean_interface": {"method": "r²SCAN", "surface_cells_of_wire_and_partner": [4, 3], "angle_between_their_shortest_lattice_vectors_deg": 30.0, "wire_strain_percent": 0, "partner_principal_strains_percent": [1.4, 1.4], "wire_thickness_A": 14.8, "partner_thickness_A": 10.3, "wire_atoms_in_a_full_layer": 12, "wire_atoms_added_at_the_interface": 0, "wires_outer_layers": [{"atoms": 12, "spacing_from_the_partners_first_layer_A": 2.27}], "pairs_across_the_interface": {"Ru-C": {"shortest_A": 2.71}, "Ru-Si": {"shortest_A": 2.44, "within_3.08_A": {"pairs_per_nm2": 23.7, "mean_A": 2.65}}}, "work_of_separation_J_m2": 4.11, "work_of_parting_one_layer_within_the_wire_J_m2": 5.15, "found_by": "learned potentials' searches over translations and the number of the wire's atoms, with the lowest forms relaxed in r²SCAN. The orientation and termination were chosen, and the interface was kept sharp."}, "in_the_perfect_crystal": [{"form": "in place of Ru", "r²SCAN": {"site_without_the_guest": {"neighbours": "12 Ru at a mean 2.67 Å", "Voronoi_volume_A3": 13.5}, "guest_to_neighbours_A": {"Ru": [2.66, 2.66, 2.66, 2.66, 2.66, 2.66, 2.72, 2.73, 2.73, 2.73, 2.73, 2.73]}, "guest_Voronoi_volume_A3": 13.8, "largest_move_of_the_host_A": 0.02, "guest_Bader_charge_e": 1.45, "guest_Hirshfeld_moment_muB": 0.0}, "PBEsol": {"guest_Hirshfeld_moment_muB": 0.0}, "RPBE": {"guest_Hirshfeld_moment_muB": 0.0}}], "at_the_interface": [{"form": "in place of Ru, 1.0 Å from the plane (the roomiest site)", "such_places_per_nm2": 3.95, "r²SCAN": {"site_without_the_guest": {"neighbours": "9 Ru at a mean 2.70 Å, 1 C at a mean 2.71 Å and 3 Si at a mean 2.86 Å", "Voronoi_volume_A3": 14.3}, "guest_to_neighbours_A": {"C": [2.44], "Ru": [2.66, 2.66, 2.66, 2.78, 2.78, 2.79, 2.9, 2.9, 2.91], "Si": [2.74, 2.74, 2.74]}, "guest_Voronoi_volume_A3": 14.5, "largest_move_of_the_host_A": 0.05, "guest_Bader_charge_e": 1.49, "guest_Hirshfeld_moment_muB": 0.0, "segregation_energy_eV": -0.95}, "PBEsol": {"guest_Hirshfeld_moment_muB": 0.0}, "RPBE": {"guest_Hirshfeld_moment_muB": 0.0}}, {"form": "in place of Ru, 3.2 Å from the plane", "such_places_per_nm2": 11.84, "r²SCAN": {"site_without_the_guest": {"neighbours": "12 Ru at a mean 2.66 Å", "Voronoi_volume_A3": 13.4}, "guest_to_neighbours_A": {"Ru": [2.53, 2.6, 2.68, 2.69, 2.69, 2.69, 2.71, 2.71, 2.71, 2.71, 2.71, 2.73]}, "guest_Voronoi_volume_A3": 13.6, "largest_move_of_the_host_A": 0.06, "guest_Bader_charge_e": 1.45, "guest_Hirshfeld_moment_muB": 0.0, "segregation_energy_eV": -0.02}}, {"form": "in place of Ru, 3.2 Å from the plane (the tightest site)", "such_places_per_nm2": 3.95, "r²SCAN": {"site_without_the_guest": {"neighbours": "12 Ru at a mean 2.66 Å", "Voronoi_volume_A3": 13.2}, "guest_to_neighbours_A": {"Ru": [2.54, 2.54, 2.54, 2.69, 2.69, 2.69, 2.72, 2.72, 2.72, 2.72, 2.72, 2.72]}, "guest_Voronoi_volume_A3": 13.4, "largest_move_of_the_host_A": 0.03, "guest_Bader_charge_e": 1.44, "guest_Hirshfeld_moment_muB": 0.0, "segregation_energy_eV": -0.01}}], "lowest_form": {"segregation_energy_eV": {"r²SCAN": -0.95, "PBEsol": -0.95, "RPBE": -0.89}, "agreement": "The methods agree on the sign. In r²SCAN, PBEsol and RPBE the interface binds the guest. They span 0.06 eV, or 6% of the largest."}, "cohesion": {"method": "The cell is parted between its two materials by 13 Å of vacuum, with a dipole correction, and relaxed. The change in the work of separation is the guest's energy on the faces less that in its lowest form at the interface (Rice and Wang's measure), so a positive one strengthens it and a negative one embrittles it. This is ideal brittle parting, with no plasticity, and it matters only as far as the guest gathers there. r²SCAN relaxed 4 of the potential's forms on the faces. The two materials stay joined at the cell's second interface.", "lab_check": "This sort missed its lab check, of the sign of a guest's effect on adhesion. With the guest in the lowest form that counted on either face, r²SCAN (in some cases r²SCAN+rVV10) had the right sign in 12 of 13 cases where it lowers a measured adhesion, and in 6 of 11 where it raises one (3 of 11 before we found values on oxides' faces unsound, and stopped counting them). With the guest kept on the wire's face those were 9 of 13 and 9 of 11. Most of the measurements are loose, and a bare face can be far more reactive than a real one.", "doubts": ["Some of these results are doubtful; see the notes after them."], "with_the_guest_on_the_face_of_the_wire": {"form": "in place of Ru, 2.0 Å beneath the outermost plane of the face of Ru", "r²SCAN": {"site_without_the_guest": {"neighbours": "12 Ru at a mean 2.66 Å", "Voronoi_volume_A3": 13.2}, "guest_to_neighbours_A": {"Ru": [2.54, 2.54, 2.54, 2.72, 2.72, 2.72, 2.72, 2.72, 2.72, 2.72, 2.72, 2.72]}, "guest_Voronoi_volume_A3": 13.5, "largest_move_of_the_host_A": 0.03, "guest_Bader_charge_e": 1.46, "guest_Hirshfeld_moment_muB": 0.0, "change_in_work_function_eV": -0.08, "segregation_energy_eV": -0.45}, "PBEsol": {"guest_Hirshfeld_moment_muB": 0.0}, "RPBE": {"guest_Hirshfeld_moment_muB": 0.0}, "change_in_work_of_separation_eV_per_guest": {"r²SCAN": 0.5, "PBEsol": 0.46, "RPBE": 0.49}, "at_this_coverage": {"r²SCAN": {"J_m2": 0.11, "percent_of_the_clean_work": 2.6}}, "agreement": "The methods agree on the sign. In r²SCAN, PBEsol and RPBE it raises the work of separation of the interface. They span 0.04 eV, or 8% of the largest.", "on_another_form": "In PBEsol the change is that of another of r²SCAN's forms there, which lies lower in that method."}, "with_the_guest_on_the_face_of_the_other_material": {"form": "added, 1.7 Å beyond the outermost plane of the face of SiC", "r²SCAN": {"guest_to_neighbours_A": {"C": [2.35], "Si": [2.45, 2.49, 2.5]}, "largest_move_of_the_host_A": 0.05, "guest_Bader_charge_e": 1.05, "guest_Hirshfeld_moment_muB": 0.9, "change_in_work_function_eV": -1.39, "segregation_energy_eV": 0.79}, "PBEsol": {"guest_Hirshfeld_moment_muB": 0.67}, "RPBE": {"guest_Hirshfeld_moment_muB": 0.76}, "change_in_work_of_separation_eV_per_guest": {"r²SCAN": 1.74, "PBEsol": 1.58, "RPBE": 1.52}, "at_this_coverage": {"r²SCAN": {"J_m2": 0.37, "percent_of_the_clean_work": 8.9}}, "agreement": "The methods agree on the sign. In r²SCAN, PBEsol and RPBE it raises the work of this parting, which isn't the easiest. They span 0.22 eV, or 13% of the largest."}, "notes_on_the_results": {"doubts": ["A form on the SiC that relaxed about 0.5 eV lower than the one given there isn't counted, since in it the guest has sunk into the other material, or displaced one of its atoms.", "In r²SCAN, PBEsol and RPBE, on the faces, the cell without the guest is magnetic, and the guest can change its moments."]}}, "structure": {"about": "The lowest form at the interface, relaxed in r²SCAN, in Å, from the guest outwards. The interface is normal to z.", "cell": [[8.113, 4.684, 0.0], [-8.113, 4.684, 0.0], [0.0, 0.0, 25.065]], "atoms": "Ti 0.00 0.00 0.00; C 0.00 0.00 2.44; Ru -1.31 -2.28 -0.36; Ru -1.32 2.29 -0.36; Ru 2.64 0.01 -0.36; Si -0.95 1.65 1.96; Si -0.96 -1.65 1.96; Si 1.91 0.00 1.96; Ru 1.38 -2.39 -0.38; Ru -2.76 0.01 -0.38; Ru 1.39 2.39 -0.38; Ru 0.00 -1.54 -2.46; Ru -1.33 0.78 -2.46; Ru 1.34 0.77 -2.46; Ru -2.69 -1.55 -2.42; Ru 2.70 -1.55 -2.42; Ru 0.00 3.11 -2.42; Si -3.54 0.00 1.94; Si 1.77 3.07 1.94; Si 1.77 -3.07 1.94; C -2.71 1.57 2.66; C 0.00 -3.13 2.66; C 2.71 1.57 2.66; C -2.71 -1.56 2.67; C 0.00 3.13 2.67; C 2.71 -1.57 2.67; Si 0.00 0.00 4.43; Ru 0.00 0.00 -4.54; Ru 4.08 -2.30 -0.37; Ru 4.09 2.31 -0.37; Ru -4.06 0.78 -2.43; Ru 4.07 0.79 -2.42; Si 4.48 -1.61 1.95; Si 4.48 1.61 1.95; Ru -2.70 0.00 -4.56; Ru -1.35 -2.35 -4.55; Ru 1.36 -2.34 -4.56; Ru -1.35 2.35 -4.55; Ru 1.35 2.35 -4.56; Ru 2.72 0.01 -4.55; C -1.78 0.00 5.10; C 0.89 -1.55 5.10; C 0.90 1.55 5.10; Ru -5.41 0.00 -0.23; Ru 5.41 0.00 -0.24; Si -2.71 1.56 4.51; Si 0.00 -3.13 4.51; Si 2.71 1.56 4.51; Si -2.71 -1.56 4.52; Si 0.00 3.13 4.52; Si 2.71 -1.56 4.52; C -5.41 0.00 2.49; C 5.41 0.00 2.49; Ru 5.40 -1.55 -2.42; Ru -5.40 -1.55 -2.43; C -1.81 -3.14 5.11; C -1.81 3.14 5.11; C 3.62 0.00 5.11; Ru 0.01 -4.68 -4.54; Ru -4.06 -2.33 -4.54; Ru -4.05 2.34 -4.54; Ru 0.00 -1.56 -6.69; Ru -1.35 0.79 -6.69; Ru 1.36 0.79 -6.69; C -4.51 1.55 5.11; C -4.51 -1.55 5.11; Si -5.41 0.00 4.45; Si 5.41 0.00 4.45; Ru -5.41 0.00 -4.54; Ru 5.41 0.00 -4.54; Ru -6.75 0.78 -2.43; Si -1.79 0.00 6.99; Si 0.90 -1.55 6.99; Si 0.90 1.55 6.99; Ru 6.76 0.77 -2.42; Ru -2.70 -1.56 -6.67; Ru 2.71 -1.56 -6.67; Ru 0.00 3.12 -6.67; Si 7.27 -0.01 1.95; C -0.91 -1.58 7.61; C -0.91 1.58 7.61; C 1.82 0.00 7.61; Ru -1.35 -3.90 -6.69; Ru 1.35 -3.90 -6.69; Ru -4.05 0.78 -6.69; Ru 4.06 0.79 -6.69; Si -1.81 -3.13 7.00; Si -1.81 3.13 7.00; Si 3.62 0.00 7.00; Ru 8.07 0.00 -0.37; C -3.58 0.00 7.61; C 1.80 -3.10 7.61; C 1.79 3.11 7.61; Si -4.51 1.55 7.00; Si -4.51 -1.55 7.00; Ru 5.41 -1.56 -6.69; Ru -5.41 -1.56 -6.69; Ru 0.00 0.00 -8.80; C -7.19 0.00 5.11; C 4.50 -1.58 7.62; C 4.50 1.58 7.62; Ru -1.35 2.34 -8.83; Ru -1.35 -2.34 -8.83; Ru 2.71 0.00 -8.83; Ru 1.36 -2.34 -8.83; Ru -2.70 0.00 -8.83; Ru 1.35 2.35 -8.83; Si -0.89 -1.55 9.51; Si -0.90 1.55 9.51; Si 1.80 0.00 9.51; C 0.00 0.00 9.99; Ru -4.05 -2.34 -8.83; Ru 0.00 -4.68 -8.83; Ru 4.06 -2.34 -8.83; Si -7.20 0.00 7.00; Si -3.61 0.01 9.51; Si 1.81 -3.13 9.51; Si 1.81 3.13 9.51; Ru -5.41 0.00 -8.82; Ru 5.41 0.00 -8.82; C 7.23 0.00 7.62; C 0.00 -3.12 10.16; C -2.70 1.56 10.16; C 2.71 1.56 10.16; Si 4.51 1.55 9.51; Si 4.52 -1.55 9.51; C -2.70 -1.56 10.20; C 2.71 -1.56 10.20; C 0.00 3.12 10.20; Ru 0.01 -1.57 -10.96; Ru -1.36 0.79 -10.96; Ru 1.36 0.79 -10.96; C -5.41 0.00 9.99; C 5.41 0.00 9.99; Ru -2.70 -1.56 -10.95; Ru 2.71 -1.56 -10.95; Ru 0.00 3.12 -10.95; Ru -1.34 -3.89 -10.96; Ru -2.70 3.11 -10.96; Ru -4.05 0.79 -10.96; Ru 1.34 -3.90 -10.96; Ru 4.05 0.79 -10.96; Ru 2.71 3.11 -10.96; Si 7.20 0.01 9.51; Ru 0.00 0.00 12.08; Ru -1.34 -2.34 12.03; Ru -1.35 2.34 12.03; Ru 2.70 0.00 12.03; Ru -2.71 0.00 12.03; Ru 1.36 -2.35 12.03; Ru 1.36 2.35 12.03; Ru 0.00 -4.68 12.03; Ru 4.06 2.34 12.03; Ru 4.06 -2.34 12.03; Ru -5.41 0.00 12.08; Ru 5.41 0.00 12.08"}, "run_times": ["relaxations with the learned potential PET-MAD, which propose the guest's sites, 3 runs (96 to 156 atoms): 136 to 342 s each on 16 vCPUs (AMD EPYC).", "r²SCAN relaxation, 9 runs (96 to 156 atoms): 79 to 653 s each on 8 vCPUs (AMD EPYC, Intel Xeon).", "r²SCAN single point, with a search for lower electronic states, in the DFT code, 2 runs (96 atoms): 659 to 1,084 s each on 8 vCPUs (AMD EPYC).", "PBEsol stresses of the perfect crystal, for its lattice, in the DFT code (2 atoms): 13 s on 16 vCPUs (AMD EPYC).", "PBEsol single point, with a search for lower electronic states, in the DFT code, 2 runs (96 atoms): 356 to 377 s each on 8 vCPUs (AMD EPYC).", "RPBE stresses of the perfect crystal, for its lattice, in the DFT code (2 atoms): 13 s on 16 vCPUs (AMD EPYC).", "RPBE single point, with a search for lower electronic states, in the DFT code, 2 runs (96 atoms): 478 to 517 s each on 8 vCPUs (AMD EPYC).", "r²SCAN single point, with a search for lower electronic states, in the DFT code (156 atoms): 983 s on 16 vCPUs (AMD EPYC).", "r²SCAN single point, with a search for lower electronic states, in the DFT code, 6 runs (156 atoms): 41 to 143 s each on one H200.", "PBEsol single point, with a search for lower electronic states, in the DFT code, 4 runs (156 atoms): 21 to 70 s each on one H200.", "PBEsol single point, with a search for lower electronic states, in the DFT code (156 atoms): 613 s on 16 vCPUs (Intel Xeon).", "RPBE single point, with a search for lower electronic states, in the DFT code, 4 runs (156 atoms): 22 to 71 s each on one H200.", "RPBE single point, with a search for lower electronic states, in the DFT code (156 atoms): 522 s on 16 vCPUs (AMD EPYC).", "r²SCAN relaxation, 4 runs (156 to 157 atoms): 19 to 41 s each on one H200.", "r²SCAN relaxation, 2 runs (156 to 157 atoms): 947 to 1,856 s each on 16 vCPUs (AMD EPYC).", "r²SCAN single point, with a search for lower electronic states, in the DFT code (157 atoms): 1,252 s on 32 vCPUs (AMD EPYC).", "PBEsol single point, with a search for lower electronic states, in the DFT code (157 atoms): 891 s on 32 vCPUs (AMD EPYC 9755).", "RPBE single point, with a search for lower electronic states, in the DFT code (157 atoms): 1,677 s on 32 vCPUs (Intel Xeon)."]}